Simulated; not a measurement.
{"formula": "Y2IrAu3Ga4", "space_group": "P-4m2", "property": "relaxed structure and formation energy", "method": {"name": "r²SCAN", "program": "our DFT code", "known_error": "On alloys and other crystals with few anions or none in our tests, it missed measured formation enthalpies by 0.05 eV per atom and volumes by 1.5% on average. Its competing phases and elements may have used any of our builds. Put on one zero, their energies agreed within 0.13 meV per atom in nine of ten, but about one magnetic run in fifty ended in another state."}, "notes": ["A learned potential took the relaxation's first steps, and DFT finished it. No distortion of lower symmetry was looked for, except any that an order of spins or orbitals brings, so the crystal may be unstable against one.", "The values with spin–orbit coupling rest on a further run, with no atom moved. All the others leave it out. In our tests on six compounds, our DFT code and VASP differed by 0.01 eV per atom on average in the coupling's effect on the formation energy.", "The hull is built from a list of measured and predicted phases of these elements, in the same method. Most of those were relaxed by a learned potential and then loosely by DFT, which in a few left the potential's cell as it was.", "In our tests the cohesive energies of 22 transition metals missed by 0.4 eV per atom on average, and a compound carries its elements' errors in proportion.", "The states at the Fermi level are averaged over about 0.1 eV.", "A label such as Au1 counts that element's sites, in the structure's order.", "The formation energy is relative to hcp Y (ferromagnetic in r²SCAN, unlike the real metal; the moments lower that metal by about 40 meV per Y atom), fcc Ir, fcc Au and α-Ga.", "Our list of phases has no other structure of this formula, so none was compared."], "values": {"formation_energy_eV_per_atom": -0.683, "energy_above_hull_meV_per_atom": 67, "cohesive_energy_eV_per_atom": 4.38, "band_gap_eV": 0.0, "states_at_fermi_level_per_eV_per_atom": 0.43, "unenhanced_sommerfeld_coefficient_mJ_per_K2_per_mol_of_atoms": 1.01, "density_g_per_cm3": 10.89, "volume_Å3_per_atom": 18.91, "magnetic_order": "none", "formation_energy_with_spin_orbit_eV_per_atom": -0.708, "band_gap_with_spin_orbit_eV": 0.0, "states_at_fermi_level_with_spin_orbit_per_eV_per_atom": 0.42, "dimensions_of_bonding": 3, "is_polar": false, "nearest_neighbours_Å": {"Au–Ga": 2.48, "Ir–Ga": 2.53, "Y–Ga": 3.16}, "neighbours": {"Y": "8 Ga (4 at 3.16 and 4 at 3.54 Å), 6 Au (4 at 3.19 and 2 at 3.37 Å) and 2 Ir at 3.37 Å", "Ir": "4 Ga at 2.53 Å, 4 Au at 2.92 Å and 4 Y at 3.37 Å [distorted cuboctahedron]", "Au1": "4 Ga at 2.53 Å, 4 Ir at 2.92 Å and 4 Y at 3.37 Å [distorted cuboctahedron]", "Au2": "5 Ga (1 at 2.48 and 4 at 2.61 Å) and 4 Y at 3.19 Å", "Ga1 and Ga2": "4 Au at 2.61 Å, 4 Ga at 2.92 Å and 4 Y at 3.54 Å [distorted cuboctahedron]", "Ga3": "3 Au (1 at 2.48 and 2 at 2.53 Å), 2 Ir at 2.53 Å and 4 Y at 3.16 Å"}, "lowest_mixture_of_other_formulas": [{"formula": "Y2Ir3Ga9", "space_group": "Cmcm", "share_of_atoms": 0.467, "formation_energy_eV_per_atom": -0.739, "structure_is_from": "the Materials Project"}, {"formula": "YAu2Ga2", "space_group": "P4/nmm", "share_of_atoms": 0.25, "formation_energy_eV_per_atom": -0.667, "structure_is_from": "OQMD"}, {"formula": "YAu2", "space_group": "I4/mmm", "share_of_atoms": 0.15, "formation_energy_eV_per_atom": -0.919, "structure_is_from": "the Materials Project"}, {"formula": "YAu3", "space_group": "Pmmn", "share_of_atoms": 0.133, "formation_energy_eV_per_atom": -0.759, "structure_is_from": "the Materials Project"}], "energy_above_that_mixture_meV_per_atom": 67}, "structure": {"cell": {"a": 4.13, "c": 11.083}, "sites": [["Y", "2g", 0, 0.5, 0.2408], ["Ir", "1a", 0, 0, 0], ["Au", "1b", 0.5, 0.5, 0], ["Au", "2g", 0, 0.5, 0.6437], ["Ga", "1c", 0.5, 0.5, 0.5], ["Ga", "1d", 0, 0, 0.5], ["Ga", "2g", 0, 0.5, 0.8676]], "relaxed_in": "r²SCAN", "before_relaxation": {"source": "a calculated one from the Alexandria database", "space_group": "P-4m2", "cell": {"a": 4.168, "c": 11.188}, "sites": [["Y", "2g", 0, 0.5, 0.2408], ["Ir", "1a", 0, 0, 0], ["Au", "1b", 0.5, 0.5, 0], ["Au", "2g", 0, 0.5, 0.6447], ["Ga", "1c", 0.5, 0.5, 0.5], ["Ga", "1d", 0, 0, 0.5], ["Ga", "2g", 0, 0.5, 0.868]]}}, "notes_on_the_results": {"notes": ["No lower state came from starting with parallel spins."]}, "run_times": {"relaxation_and_ground_state": ["The learned potential PET-MAD, first guess at the structure, which DFT may not use (10 atoms): 12 s on 4 vCPUs (AMD EPYC).", "Our DFT code, r²SCAN single point, 5 runs (10 atoms): from 21 s (196 k-points, light settings) to 44 s (196 k-points, spin-polarised, light settings) on 4 vCPUs (Intel Xeon), summing to 2.7 min.", "Our DFT code, r²SCAN relaxation (10 atoms, 196 k-points, 6 steps): 45 s on 4 vCPUs (Intel Xeon).", "Our DFT code, r²SCAN single point with band energies (10 atoms, 256 k-points, bands at 115 k-points): 10 s on 16 vCPUs (AMD EPYC).", "Our DFT code, r²SCAN single point with density of states (10 atoms, 147 k-points, 1,176-point k-mesh for the density of states): 49 s on 4 vCPUs (Intel Xeon).", "Our DFT code, r²SCAN+SOC single point with density of states (10 atoms, 147 k-points, 1,176-point k-mesh for the density of states): 24 s on 16 vCPUs (AMD EPYC).", "Together these used 27 vCPU-minutes."]}}